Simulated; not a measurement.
{"formula": "VTe2", "space_group": "C2/m", "property": "phonon spectrum", "method": {"name": "harmonic phonons by finite displacements in r²SCAN+rVV10", "program": "The DFT code for the forces and phonopy 4.13 for the interpolation, with our own scripts for the force constants and sums", "known_error": "In our tests on crystals that r²SCAN makes magnetic metals, the highest optical frequency at Γ, without any longitudinal shift, was typically 4% from the measured one and at worst 19% (12 crystals), but it gave a stable ferromagnet (hcp Co) a large imaginary mode in two programs."}, "notes": ["The force constants are from frozen waves at 6 distinct wavevectors, on a superlattice that is at least 7 Å across. The softest waves were calculated again with more k-points.", "The electrons are smeared by 0.15 eV, which weakens any anomaly that comes from the Fermi surface.", "The sums over the modes are given whether or not the crystal survives to each temperature, and leave out anharmonicity, thermal expansion, the electrons' part and the spins' part.", "The k-points can move a metal's low modes far: in our tests a denser mesh raised one by half in one metal, and made a large imaginary one real in another.", "An instability that the Fermi surface causes between the calculated wavevectors could be missed, as could a weak one to a uniform strain.", "The Debye temperature is that of a Debye spectrum with the same mean frequency, and can lie far from the usual one, which rests on the sound waves.", "The dispersion's lines are in the reciprocal axes of the conventional cell, and run from Γ up to the wave that doubles the primitive cell. A point with * is interpolated, which is least sure for the lowest branches, and can make a real mode imaginary. On a superlattice under 10 Å across, a low mode with * can be off by half or more, as one was in our test of HfVGe.", "Wavevectors q are in the reciprocal axes of the conventional cell.", "The values leave out spin–orbit coupling.", "The remaining notes are on the crystal's structure and ground state.", "r²SCAN+rVV10 can give a metal moments that are too large, or that the real one lacks, and can choose the wrong order.", "r²SCAN's large moments on V made several metals' volumes over 5% too large in our tests."], "caution": "Some of these results are doubtful; see the notes after them.", "structure": {"cell": {"a": 6.256, "b": 3.823, "c": 6.493, "beta": 90.73}, "sites": [["V", "2a", 0, 0, 0], ["Te", "4i", 0.3335, 0, 0.7443]], "relaxed_in": "r²SCAN+rVV10", "starting_structure": "a calculated one from the Materials Project"}, "values": {"has_imaginary_modes": false, "highest_frequency_cm-1": 268, "optical_frequencies_at_gamma_cm-1": [102, 103, 146, 178, 190, 264], "frequencies_at_zone_boundary_cm-1": {"q = (1/2, 1/2, 0)": [27, 77, 95, 102, 123, 137, 168, 196, 243], "q = (0, 0, 1/2)": [28, 29, 43, 99, 99, 134, 177, 189, 268], "q = (1/2, 1/2, 1/2)": [39, 69, 97, 106, 122, 143, 172, 194, 247], "q = (1, 0, 1/2)": [50, 82, 102, 114, 127, 141, 195, 202, 221], "q = (1, 0, 0)": [62, 89, 107, 111, 122, 143, 192, 211, 214]}, "dispersion_cm-1": {"(ζ, 0, 0)": {"ζ = 0": [0, 0, 0, 102, 103, 146, 178, 190, 264], "ζ = 1/4*": [37, 42, 53, 100, 106, 132, 187, 191, 257], "ζ = 1/2*": [69, 74, 85, 98, 111, 125, 192, 200, 239], "ζ = 3/4*": [71, 87, 96, 106, 122, 137, 192, 210, 220], "ζ = 1": [62, 89, 107, 111, 122, 143, 192, 211, 214]}, "(0, ζ, 0)": {"ζ = 0": [0, 0, 0, 102, 103, 146, 178, 190, 264], "ζ = 1/4*": [26, 47, 56, 105, 110, 129, 171, 208, 250], "ζ = 1/2*": [47, 71, 90, 108, 115, 128, 174, 220, 226], "ζ = 3/4*": [57, 83, 96, 117, 120, 139, 198, 207, 213], "ζ = 1": [62, 89, 107, 111, 122, 143, 192, 211, 214]}, "(0, 0, ζ)": {"ζ = 0": [0, 0, 0, 102, 103, 146, 178, 190, 264], "ζ = 1/8*": [10, 11, 15, 101, 102, 144, 177, 190, 265], "ζ = 1/4*": [19, 20, 29, 100, 101, 140, 177, 189, 266], "ζ = 3/8*": [26, 26, 39, 99, 100, 136, 177, 189, 267], "ζ = 1/2": [28, 29, 43, 99, 99, 134, 177, 189, 268]}}, "density_of_states": {"bin_width_cm-1": 20, "percent_of_modes": [0, 3, 10, 11, 10, 18, 14, 1, 5, 10, 8, 4, 5, 1]}, "mean_frequency_cm-1": 131, "mean_frequency_by_element_cm-1": {"V": 175, "Te": 109}, "debye_temperature_of_the_mean_frequency_K": 251, "widest_gap_cm-1": 22, "branch_groups": [{"branches": 6, "range_cm-1": [0, 146], "kinetic_energy_percent": {"Te": 88, "V": 12}}, {"branches": 3, "range_cm-1": [168, 268], "kinetic_energy_percent": {"V": 75, "Te": 25}}], "zero_point_energy_meV_per_atom": 24.4, "vibrational_free_energy_meV_per_atom": {"50 K": 23, "100 K": 18, "200 K": -7, "298 K": -43, "600 K": -198, "1000 K": -463}, "vibrational_entropy_J_per_K_mol_atoms": {"50 K": 6.0, "100 K": 16.1, "200 K": 30.6, "298 K": 40.0, "600 K": 57.1, "1000 K": 69.7}, "isochoric_heat_capacity_J_per_K_mol_atoms": {"50 K": 10.4, "100 K": 18.4, "200 K": 22.9, "298 K": 24.0, "600 K": 24.7, "1000 K": 24.9}, "isochoric_specific_heat_at_298_K_J_per_g_K": 0.235, "mean_on_site_force_constant_N_per_m": {"V": 104, "Te": 105}, "rms_displacement_along_one_axis_at_298_K_Å": {"V": 0.117, "Te": 0.099}, "rms_displacement_along_one_axis_at_0_K_Å": {"V": 0.05, "Te": 0.039}, "rms_displacement_by_axis_at_298_K_Å": {"V": {"a": 0.135, "b": 0.113, "c": 0.1}, "Te": {"a": 0.093, "b": 0.093, "c": 0.109}}}, "measured": ["Measured: heat capacity 74.37 J/(mol K), or 24.79 J/(K·mol of atoms) (298.15 K, calorimetry).", "Measured: heat capacity 74.37 J/(mol K) (298.15 K, calorimetry).", "Measured: standard entropy 113.5 J/(mol K), or 37.83 J/(K·mol of atoms) (298.15 K, from calorimetric heat capacity).", "Measured: standard entropy 113.5 J/(mol K) (298.15 K, from calorimetric heat capacity)."], "ground_state": {"method": "r²SCAN+rVV10", "program": "dft", "energy_above_hull_meV_per_atom": 99, "magnetic_order": "ferromagnetic", "kind_of_order_is_decided_in_this_method": false}, "notes_on_the_results": {"notes": ["The zone's boundary is listed only where a wave doubles the cell. The softest mode there has 63% of its kinetic energy on Te and 37% on V. V moves furthest.", "The displacements are rough, since they rest on long waves that slide layers, chains or molecules past one another.", "The forces are those of its calculated ferromagnetic order at 0 K.", "The remaining notes are on the crystal's structure and ground state.", "The crystal's relaxation began in space group P-3m1 with 3 atoms in the primitive cell, and didn't keep that symmetry.", "The crystal lies 99 meV per atom above another structure of this formula, one built by analogy with a form of MnTe₂, in space group Pa-3.", "The magnetic order is undecided, since the lowest states are too close to rank with confidence."]}, "run_times": {"this_property": ["r²SCAN+rVV10 single point, 40 runs (spin-polarised): from 34 s (3 atoms, 2,048 k-points) to 4.6 min (6 atoms, 1,024 k-points) on 16 vCPUs, summing to 2.1 h.", "phonopy, phonon spectrum and thermal properties from given force constants (3 atoms): 1 s on 4 vCPUs (Intel Xeon).", "phonopy, phonon density of states from given force constants (3 atoms): 1 s on 4 vCPUs (Intel Xeon).", "phonopy, phonon dispersion from given force constants (3 atoms): 2 s on 4 vCPUs (Intel Xeon).", "Together these used 33 vCPU-hours."]}}